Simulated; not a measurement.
{"material": "amorphous SiO₂/largely crystalline HfO₂ with an oxide layer of 75% P and 25% Nd", "family": "dipole layers between amorphous silica and largely crystalline hafnia", "design": {"dopant": "P", "codopant": "Nd", "share": 25}, "added_cations_1e14_per_cm2": {"Nd": 1.81, "P": 5.44}, "method": "Learned potentials made this structure. NEP89 quenched the two films, and PET-MAD relaxed them, and then, with every mass set to 25 u, melted the middle of the stack at 5000 K, held it at 3200 K for 4.5 ps, cooled it to 1400 K in 9 ps and then to 100 K, and relaxed it. r²SCAN in our DFT code at 500 eV (PAW, Γ point, dipole correction) then relaxed it for up to 12 steps, towards 0.12 eV/Å. Atoms tagged 0 stayed where the potentials put them, and those tagged 2 moved as one body. The undoped stacks' and crystalline oxides' values were calculated beforehand in our DFT code, with the same PAW files. A threshold shift is the vacuum step of a blank, which is the same stack with a layer of HfO₂, less this stack's. The learned potential is poor for open 4f shells, so it melted La in place of Nd, and only the DFT relaxation tells the two apart. There Nd is trivalent, with its 4f electrons held in the core, so their levels are left out of the gap. In trials with P alone, no chain of bonds joined the silica to the hafnia in 3 of 16 cells. The shift of such a cell is that of two separate faces with the oxide between them, and not of a bonded gate stack.", "check_against_measurements": "This method missed its check: for six elements, differences between mean shifts were 0.32 V off, where 0.25 was allowed and predicting no change gives 0.44. That supports a large change's direction, and not its size. The other quantities are unchecked. No measured shift was compared for Nd. No measured shift was compared for P.", "limits": "There is no silicon channel, gate metal or fixed charge, and the layer was put at the interface by hand. The potentials have no explicit long-range electrostatics. PET-MAD's energies favour large dipoles more than r²SCAN's do, so it probably exaggerates differences between layers. The slab's free faces can set its gap. The melt's height is fixed by an assumed volume for each oxide, which the added thickness mostly repeats.", "note": "This is one small glass. Its step scatters from glass to glass by 0.6 to 1.2 V, depending on the layer, so only the mean of many is a prediction. A state's shares are as our DFT code divides it among the atoms, and another division would give other shares.", "caution": "Some of these results are doubtful; see the notes after them.", "zero_of_the_shifts": "The blank only adds HfO₂ to HfO₂, which should shift nothing, yet its vacuum step lies 0.26 ± 0.05 V from that of the stack with no layer, for an unknown cause. So the zero of these shifts is unsure by about that much, and those from the blank were mostly more negative than the measured ones.", "threshold_shift_of_all_cells_V": {"mean": -0.706, "standard_error": 0.099, "cells": 126, "mean_from_the_stack_with_no_layer": -0.432}, "r2SCAN": {"vacuum_step_hafnia_less_silica_eV": -1.563, "slab_gap_eV": 3.618, "highest_filled_state_shares": {"O": 0.95, "Si": 0.02, "Hf": 0.0, "P": 0.01, "Nd": 0.02}, "lowest_empty_state_shares": {"O": 0.4, "Si": 0.0, "Hf": 0.6, "P": 0.0, "Nd": 0.0}, "threshold_shift_V": 1.109, "largest_force_left_eV_per_angstrom": 0.136, "dopants": {"Nd": {"effective_coordination_number": 3.89, "oxygen_bond_angstrom": 2.275, "share_of_its_oxygens_on_Si": 0.44, "share_of_its_oxygens_on_Hf": 0.22}, "P": {"effective_coordination_number": 3.87, "oxygen_bond_angstrom": 1.535, "share_of_its_oxygens_on_Si": 0.26, "share_of_its_oxygens_on_Hf": 0.52}}, "Si_O_Si_bridges": 44, "oxygens_on_one_Si": 9, "O_O_bonds": 0}, "structure_from_the_learned_potentials": {"cell_angstrom": [10.5, 10.5, 30.0], "elements": "O O Si Si Si O O O Si O O Si O O Si O Si O Si Si O O O O O Si O Si O O O O Si O Si Si O O Si O O O O Si O O O O O O Si O O Si O O O O O O Si O Si O Si Si O O O Si Si O O O O O O O Hf O O Hf O Hf O Hf Hf O Hf O Hf Hf O O Hf O O O Hf O O O O O O Hf O O Hf O O Hf O O Hf O Hf O Hf O Hf Hf Hf O Hf O Hf O O O Hf O O O O O O O O O Hf O O Hf O P P O P O P O O O O O O O O P O O O O O Nd O Nd P O", "tags": "11100011100110011011101000011110000000100010011110101111001111101011100022111121112122111221121122212221122111211111211112212211121212112211111211111111111111111111111111", "positions_angstrom": [[3.727, 0.556, 10.204], [9.091, 0.904, 10.861], [0.93, 8.281, 9.605], [5.177, 0.056, 6.779], [10.236, 8.836, 7.165], [8.065, 0.122, 8.478], [2.525, 3.549, 12.761], [1.113, 0.821, 10.27], [6.661, 3.029, 13.785], [1.141, 4.42, 7.558], [4.697, 5.555, 5.598], [0.893, 3.199, 12.717], [7.595, 1.776, 13.905], [2.021, 5.082, 5.194], [1.091, 3.98, 5.992], [0.644, 8.493, 11.16], [2.384, 7.589, 14.412], [6.965, 6.523, 6.742], [7.894, 0.084, 10.096], [4.75, 4.094, 9.22], [1.208, 6.668, 9.192], [5.476, 10.496, 8.342], [8.142, 6.818, 9.189], [4.266, 1.364, 6.38], [8.49, 2.088, 6.749], [3.159, 6.142, 5.724], [2.283, 10.496, 5.408], [5.156, 0.988, 9.583], [2.268, 9.151, 9.259], [0.588, 1.563, 12.794], [4.632, 5.326, 12.726], [9.384, 10.019, 6.369], [2.674, 8.983, 5.922], [4.204, 9.258, 6.499], [2.622, 1.268, 6.392], [8.585, 3.684, 6.405], [8.774, 4.814, 7.586], [2.877, 6.382, 7.311], [2.334, 0.263, 9.411], [6.706, 0.15, 6.172], [2.934, 7.616, 5.04], [1.292, 8.655, 6.754], [0.058, 9.451, 13.456], [8.154, 0.487, 6.9], [1.854, 2.555, 5.814], [7.733, 9.041, 10.591], [3.201, 4.656, 9.257], [6.281, 8.863, 14.428], [5.603, 4.462, 10.54], [9.471, 7.399, 6.972], [3.905, 4.037, 13.41], [7.084, 4.106, 5.814], [6.726, 6.647, 11.453], [0.046, 1.534, 11.221], [6.489, 0.862, 10.497], [2.033, 4.36, 16.981], [10.009, 3.853, 5.559], [5.543, 4.683, 7.962], [1.66, 7.295, 13.039], [9.234, 7.191, 11.71], [7.996, 7.434, 10.709], [7.086, 4.339, 12.829], [0.057, 7.864, 12.61], [2.164, 1.002, 7.952], [6.044, 5.247, 11.872], [2.068, 5.464, 8.374], [0.255, 3.201, 11.164], [4.865, 2.499, 9.09], [5.054, 2.891, 13.503], [8.352, 6.4, 7.604], [6.032, 5.204, 6.488], [10.206, 9.215, 8.745], [9.264, 3.344, 23.315], [1.758, 10.205, 22.697], [9.52, 1.801, 21.298], [5.118, 2.944, 16.903], [6.875, 6.581, 19.562], [2.081, 6.608, 19.1], [3.201, 8.605, 23.145], [2.827, 2.41, 18.693], [4.922, 0.64, 17.74], [8.419, 5.337, 19.721], [9.843, 8.689, 24.96], [5.664, 3.634, 21.884], [1.789, 1.61, 24.621], [2.97, 1.568, 22.959], [5.865, 6.772, 17.511], [4.896, 5.65, 22.077], [4.514, 1.575, 19.515], [4.018, 3.387, 23.111], [8.575, 1.426, 23.111], [0.409, 0.04, 20.949], [2.208, 9.94, 18.015], [6.699, 4.761, 23.856], [5.806, 0.089, 21.989], [9.583, 5.102, 17.602], [9.655, 7.039, 23.074], [7.101, 7.752, 24.886], [5.826, 6.625, 23.935], [6.619, 9.05, 20.637], [9.769, 10.18, 22.82], [1.394, 3.561, 22.822], [1.87, 8.656, 24.775], [6.747, 2.051, 22.628], [0.213, 1.059, 19.097], [0.515, 6.931, 24.535], [1.612, 6.82, 22.836], [1.754, 1.681, 21.236], [5.455, 7.336, 20.943], [2.225, 4.898, 20.983], [1.781, 5.036, 24.844], [1.493, 1.144, 17.415], [9.092, 3.324, 19.164], [8.034, 10.26, 17.996], [8.041, 8.563, 19.207], [4.686, 7.561, 19.019], [8.608, 5.248, 23.076], [4.581, 1.73, 21.542], [0.475, 3.249, 21.029], [2.303, 6.406, 15.584], [0.934, 6.716, 20.713], [2.912, 5.181, 23.136], [0.401, 3.393, 24.516], [9.04, 9.993, 20.299], [8.271, 8.548, 23.481], [9.785, 1.428, 24.803], [2.989, 8.677, 19.308], [7.495, 4.468, 21.255], [4.055, 10.2, 20.218], [7.268, 10.342, 23.479], [2.955, 4.512, 19.026], [9.805, 5.219, 24.856], [9.483, 7.109, 19.787], [5.285, 8.396, 22.698], [6.6, 1.309, 20.057], [3.361, 7.802, 21.25], [3.831, 6.772, 24.197], [4.196, 0.029, 23.383], [7.304, 6.96, 22.405], [9.982, 5.111, 21.233], [8.434, 1.203, 19.243], [1.139, 8.752, 20.407], [4.685, 3.771, 19.938], [0.577, 10.278, 24.409], [4.86, 8.347, 16.508], [5.293, 7.938, 15.077], [4.608, 1.407, 16.456], [5.454, 0.941, 15.336], [10.169, 3.778, 18.062], [7.514, 7.787, 17.418], [6.629, 3.425, 16.827], [10.461, 2.722, 17.049], [9.931, 7.075, 13.979], [4.041, 5.506, 17.29], [3.985, 7.86, 14.197], [0.156, 4.1, 13.804], [1.656, 8.785, 15.244], [6.866, 3.821, 15.337], [7.522, 2.29, 17.272], [2.999, 5.171, 16.176], [9.61, 9.124, 15.757], [6.759, 4.705, 17.662], [5.89, 6.53, 15.355], [3.643, 4.434, 15.003], [0.666, 0.49, 15.577], [7.635, 10.468, 15.533], [3.141, 1.574, 16.169], [9.167, 5.377, 14.808], [0.324, 9.601, 14.994], [0.833, 4.02, 19.104]]}, "structure_after_r2SCAN": {"cell_angstrom": [10.5, 10.5, 30.0], "elements": "O O Si Si Si O O O Si O O Si O O Si O Si O Si Si O O O O O Si O Si O O O O Si O Si Si O O Si O O O O Si O O O O O O Si O O Si O O O O O O Si O Si O Si Si O O O Si Si O O O O O O O Hf O O Hf O Hf O Hf Hf O Hf O Hf Hf O O Hf O O O Hf O O O O O O Hf O O Hf O O Hf O O Hf O Hf O Hf O Hf Hf Hf O Hf O Hf O O O Hf O O O O O O O O O Hf O O Hf O P P O P O P O O O O O O O O P O O O O O Nd O Nd P O", "tags": "11100011100110011011101000011110000000100010011110101111001111101011100022111121112122111221121122212221122111211111211112212211121212112211111211111111111111111111111111", "positions_angstrom": [[3.674, 0.547, 10.196], [8.991, 0.876, 10.852], [0.835, 8.241, 9.592], [5.177, 0.056, 6.779], [10.236, 8.836, 7.165], [8.065, 0.122, 8.478], [2.152, 3.863, 12.368], [1.036, 0.84, 10.236], [6.187, 3.27, 13.634], [1.141, 4.42, 7.558], [4.697, 5.555, 5.598], [0.564, 3.406, 12.422], [7.172, 2.064, 13.757], [2.021, 5.082, 5.194], [1.091, 3.98, 5.992], [0.145, 8.352, 11.006], [2.056, 7.963, 14.156], [6.965, 6.523, 6.742], [7.815, 0.08, 10.075], [4.708, 4.06, 9.168], [1.196, 6.648, 9.188], [5.476, 10.496, 8.342], [8.138, 6.811, 9.191], [4.266, 1.364, 6.38], [8.49, 2.088, 6.749], [3.159, 6.142, 5.724], [2.283, 10.496, 5.408], [5.099, 0.976, 9.573], [2.19, 9.13, 9.398], [0.43, 1.767, 12.648], [4.272, 5.586, 12.437], [9.384, 10.019, 6.369], [2.674, 8.983, 5.922], [4.204, 9.258, 6.499], [2.622, 1.268, 6.392], [8.585, 3.684, 6.405], [8.774, 4.814, 7.586], [2.877, 6.382, 7.311], [2.272, 0.256, 9.42], [6.706, 0.15, 6.172], [2.934, 7.616, 5.04], [1.292, 8.655, 6.754], [-0.414, 9.548, 13.164], [8.154, 0.487, 6.9], [1.854, 2.555, 5.814], [7.669, 9.043, 10.565], [3.176, 4.628, 9.236], [6.029, 9.007, 14.044], [5.511, 4.424, 10.512], [9.471, 7.399, 6.972], [3.5, 4.302, 13.077], [7.084, 4.106, 5.814], [6.408, 6.797, 11.232], [-0.085, 1.58, 11.091], [6.418, 0.85, 10.498], [1.361, 4.739, 16.475], [10.009, 3.853, 5.559], [5.543, 4.683, 7.962], [1.412, 7.484, 12.806], [8.836, 7.066, 11.9], [7.822, 7.439, 10.667], [6.74, 4.629, 12.805], [-0.257, 7.884, 12.552], [2.164, 1.002, 7.952], [5.74, 5.432, 11.719], [2.068, 5.464, 8.374], [-0.038, 3.235, 10.874], [4.822, 2.472, 9.037], [4.629, 3.131, 13.18], [8.352, 6.4, 7.604], [6.032, 5.204, 6.488], [10.206, 9.215, 8.745], [8.356, 3.588, 22.824], [0.85, 10.449, 22.205], [8.645, 2.042, 20.805], [4.512, 2.978, 16.757], [6.015, 6.828, 19.165], [1.31, 6.865, 18.618], [2.293, 8.849, 22.653], [2.045, 2.698, 18.209], [4.037, 0.666, 17.385], [7.544, 5.537, 19.217], [8.934, 8.933, 24.468], [4.788, 3.889, 21.442], [0.881, 1.854, 24.13], [2.062, 1.813, 22.467], [5.16, 7.021, 17.116], [4.013, 5.916, 21.6], [3.75, 1.851, 19.047], [3.11, 3.631, 22.619], [7.667, 1.67, 22.619], [-0.43, 0.279, 20.461], [1.378, 10.236, 17.631], [5.791, 5.005, 23.364], [4.882, 0.304, 21.511], [8.798, 5.287, 16.964], [8.747, 7.283, 22.582], [6.193, 7.996, 24.395], [4.918, 6.869, 23.443], [5.819, 9.294, 20.217], [8.861, 10.424, 22.328], [0.485, 3.805, 22.33], [0.962, 8.901, 24.283], [5.842, 2.293, 22.153], [-0.604, 1.346, 18.625], [-0.393, 7.175, 24.043], [0.704, 7.064, 22.345], [0.893, 1.934, 20.745], [4.596, 7.602, 20.467], [1.373, 5.147, 20.513], [0.873, 5.28, 24.353], [0.792, 1.449, 16.964], [8.386, 3.578, 18.686], [7.226, 10.418, 17.538], [7.26, 8.766, 18.785], [3.878, 7.858, 18.513], [7.7, 5.492, 22.584], [3.698, 1.978, 21.051], [-0.402, 3.492, 20.479], [2.189, 6.837, 15.349], [0.101, 6.945, 20.198], [2.004, 5.425, 22.644], [-0.507, 3.637, 24.024], [8.24, 10.216, 19.813], [7.363, 8.792, 22.99], [8.876, 1.672, 24.312], [2.175, 8.941, 18.867], [6.632, 4.71, 20.767], [3.292, 10.408, 19.831], [6.36, 10.586, 22.988], [2.17, 4.78, 18.591], [8.897, 5.463, 24.364], [8.663, 7.295, 19.328], [4.377, 8.64, 22.206], [5.787, 1.622, 19.52], [2.467, 8.024, 20.779], [2.922, 7.016, 23.705], [3.288, 0.273, 22.891], [6.396, 7.203, 21.931], [9.124, 5.322, 20.76], [7.649, 1.428, 18.76], [0.287, 8.989, 19.921], [3.86, 4.024, 19.522], [-0.332, 10.522, 23.918], [4.531, 8.735, 16.106], [4.904, 8.25, 14.683], [3.948, 1.476, 16.102], [4.923, 1.086, 15.06], [9.418, 4.038, 17.534], [6.937, 7.782, 17.067], [5.983, 3.552, 16.62], [9.779, 2.976, 16.551], [9.877, 7.22, 14.044], [3.519, 5.553, 16.993], [3.603, 8.399, 13.822], [-0.26, 4.31, 13.428], [1.226, 9.117, 14.964], [6.167, 4.045, 15.168], [6.944, 2.419, 16.904], [2.511, 5.42, 15.809], [9.097, 9.33, 15.467], [6.113, 4.782, 17.52], [5.236, 6.762, 14.973], [3.137, 4.649, 14.654], [0.028, 0.74, 15.165], [7.159, 10.692, 15.165], [2.527, 1.765, 15.706], [8.666, 5.549, 14.276], [-0.189, 9.788, 14.695], [0.053, 4.353, 18.58]]}, "notes_on_the_results": {"known_limit": "Where our DFT code holds a lanthanide's 4f shell in the core, it uses pslibrary's PAW files with an added f projector. That projector was set by agreement with VASP, so a repeat in VASP isn't wholly independent. "}, "run_times": ["melt and quench of 2 cells with the learned potential PET-MAD, 64 runs (170 atoms): 2,519 to 5,143 s each on 4 vCPUs (AMD EPYC, Intel Xeon).", "r²SCAN relaxation in our DFT code, 127 runs (170 atoms): 147 to 1,183 s each on 16 vCPUs (AMD EPYC, Intel Xeon).", "HSE06 single point in our DFT code, 4 runs (170 atoms): 701 to 963 s each on 16 vCPUs (Intel Xeon).", "r²SCAN relaxation in our DFT code (170 atoms): 905 s on 16 vCPUs (Intel Xeon)."]}